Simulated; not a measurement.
{"formula": "RbNa2GaO3", "space_group": "Cmcm", "property": "spin–orbit splittings at the band edges", "method": {"name": "r²SCAN with spin–orbit coupling", "program": "dft", "known_error": "In our tests on 11 semiconductors with no atom heavier than tellurium, r²SCAN's split-off energies were typically 5% under the measured ones (in Carrier and Wei, arXiv:cond-mat/0403409), while its gaps are usually too narrow, and its spin splittings have had only one test against measurement (Sakano et al., arXiv:1205.3005)."}, "notes": ["The bands, and so the gap, were made self-consistent with spin–orbit coupling, with no atom moved.", "The crystal has an inversion, which with time reversal keeps every level twofold, so no band's spins are split.", "The remaining notes are on the crystal's structure and ground state.", "The gap in r²SCAN is typically 20 to 30% too narrow, by our tests."], "values": {"r²SCAN_gap_without_the_coupling_eV": 3.36, "r²SCAN_gap_with_the_coupling_eV": 3.36, "valence_top_at": "Γ", "conduction_bottom_at": "Γ", "valence_spin_splitting_meV": 0, "valence_spin_splitting_coefficient_α_eV_Å": 0, "conduction_spin_splitting_meV": 0, "conduction_spin_splitting_coefficient_α_eV_Å": 0}, "structure": {"cell": {"a": 10.12, "b": 6.691, "c": 6.177}, "sites": [["Rb", "4c", 0, 0.345, 0.25], ["Na", "8e", 0.2313, 0, 0], ["Ga", "4c", 0, 0.8367, 0.25], ["O", "4a", 0, 0, 0], ["O", "8g", 0.1583, 0.7048, 0.25]], "relaxed_in": "r²SCAN", "starting_structure": "a guess, made by putting other elements into another crystal's structure, and relaxing or resizing it with learned potentials"}, "ground_state": {"method": "r²SCAN", "program": "dft", "energy_above_hull_meV_per_atom": 0, "magnetic_order": "none"}, "notes_on_the_results": {"notes": ["Without the coupling, neither edge is a threefold level that lies clear of the other bands, so no split-off energy is given."]}, "run_times": {"this_property": ["r²SCAN+SOC single point with band energies (14 atoms, 48 k-points, with a search for the band edges over many further k-points): 12 s on 16 vCPUs (AMD EPYC)."]}}